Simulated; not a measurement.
{"material": "GdSi on β-Ga₂O₃(001)", "family": "contacts to zinc oxide and gallium oxide", "design": {"semiconductor": "beta-Ga2O3", "face": "(001)", "contact": "GdSi"}, "name": "GdSi on β-Ga₂O₃(001)", "semiconductor": "beta-Ga2O3", "semiconductor_face": "(001)", "contact": "GdSi", "contact_structure": "FeB type", "contact_space_group": "Pnma", "spin": "none, so any magnetic order is left out", "terminating_element": null, "segregated_element": null, "method": "Periodic cells of alternating semiconductor and contact, each with two interfaces and its own orientation of the contact, which takes the strain. The learned potential PET-MAD chose each cell's endings and arrangement. Our DFT code then relaxed all but the semiconductor's middle in r²SCAN (PAW, 480 eV). A barrier joins r²SCAN's Fermi level to the bulk's HSE06 band edges through the electrostatic potential in that middle. It and the interface energy are means of the cell's two interfaces. The interface energy is against the bulk semiconductor and the strained contact, whose strain energy is the learned potential's, at the chemical potentials given, which are in the middle of any range that is left free, and against the pure element for any added atoms. That with no reservoir has each cell at the potentials that favour it least, of those that the two crystals allow. A relaxation has settled once its forces are under 0.12 eV/Å and the next step promises under 0.03 eV, or once they are under 0.35 eV/Å and two steps have gained under 0.03 eV.", "check_against_measurements": {"summary": "This method failed its comparison with measurements on such contacts. Against published electron barriers of 28 contacts on ZnO and β-Ga₂O₃, it was 0.57 eV off (root mean square), and 0.28 eV too low on average. The difference between two contacts was 0.75 eV off, which is worse than the 0.25 eV of predicting none, as it makes barriers vary with the metal far more than measured ones do. Compounds and interface energies are unchecked. That comparison came before the search was made to favour stoichiometric faces, and a rerun of most of its cases was still worse than predicting none. The calculated gaps of ZnO and β-Ga₂O₃ are only 2.50 and 4.19 eV, against a measured 3.35 (as quoted in Allen's thesis, University of Canterbury, 2008) and 4.88 (as quoted by Mock et al., Physical Review B 96, 245205, 2017), so hole barriers are probably too low. So these values are this method's, and aren't known to be a real contact's.", "properties": {}}, "known_limit": "Where our DFT code holds a lanthanide's 4f shell in the core, it uses pslibrary's PAW files with an added f projector. That projector was set by agreement with VASP, so a repeat in VASP isn't wholly independent.", "notes": ["the 4f electrons of Gd are held in the core, as for a trivalent atom", "every interface is clean and at 0 K; the search lets the outer 3 to 4 Å of each crystal mix, which for a reactive metal can take up most or all of the contact, as that may be only 11 Å thick", "the search is short and can miss the lowest arrangement, and the barriers have no image lowering or band bending", "the k-mesh is shifted to leave out the zone's centre, so states at a band's very edge aren't sampled; a negative barrier means that the Fermi level lies in the band, and its size is rough", "the learned potential was given Y in place of Gd", "in choosing the cells, any more or less O than a stoichiometric face has was priced at whichever end of the semiconductor's range of chemical potentials favours it least"], "caution": "Some of these results are doubtful; see the notes after them.", "electron_barrier_eV": -0.31, "hole_barrier_eV": 4.5, "hse06_band_gap_eV": 4.19, "interface_energy_J_per_m2": -2.84, "interface_energy_with_no_reservoir_J_per_m2": -0.53, "values_are": "means over the cells", "cells_without_a_result": 0, "barrier_standard_error_eV": 0.19, "barrier_standard_error_is": "from the 0.27 eV by which such a contact's cells usually scatter", "chemical_potentials_against_the_elements_eV": {"Ga": -2.61, "O": -1.74, "Gd": -0.91, "Si": -0.91}, "cells": [{"contact_face": "(101)", "contact_strains_percent": [0.9, -3.0], "area_angstrom2": 74.5, "formula": "Ga63Gd29O105Si24", "electron_barrier_eV": -0.27, "hole_barrier_eV": 4.46, "interface_energy_J_per_m2": -3.18, "rough_electron_barriers_at_the_semiconductors_upper_and_lower_faces_from_the_field_in_its_middle_eV": [-0.14, -0.4], "k_mesh": [4, 4, 1], "largest_force_eV_per_angstrom": 0.102, "relaxation_settled": true, "thickest_mixed_layer_angstrom": 1.9, "contact_atoms": 53, "contact_atoms_over_3.6_angstrom_from_the_semiconductors": 31, "structure_from_the_learned_potential": {"lattice_angstrom": [[4.557, 6.128, 0.0], [-7.596, 6.128, 0.0], [-2.724, 2.345, 39.357]], "species": ["Si", "Si", "Si", "Si", "Si", "Si", "Gd", "Gd", "Gd", "Gd", "Gd", "Gd", "O", "O", "O", "O", "O", "O", "O", "O", "Gd", "Ga", "Ga", "O", "O", "O", "Ga", "O", "Ga", "Ga", "Ga", "Ga", "O", "O", "O", "O", "O", "O", "O", "O", "Ga", "Ga", "Ga", "Ga", "O", "O", "O", "O", "Ga", "Ga", "Ga", "Ga", "O", "O", "O", "O", "O", "O", "O", "O", "Ga", "Ga", "Ga", "Ga", "O", "O", "O", "O", "Ga", "Ga", "Ga", "Ga", "O", "O", "O", "O", "O", "O", "O", "O", "Ga", "Ga", "Ga", "Ga", "O", "O", "O", "O", "Ga", "Ga", "Ga", "Ga", "O", "O", "O", "O", "O", "O", "O", "O", "Ga", "Ga", "Ga", "Ga", "O", "O", "O", "O", "Ga", "Ga", "Ga", "Ga", "O", "O", "O", "O", "O", "O", "O", "O", "Ga", "Ga", "Ga", "Ga", "O", "O", "O", "O", "Ga", "Ga", "Ga", "Ga", "O", "O", "O", "O", "O", "O", "O", "O", "Ga", "Ga", "Ga", "Ga", "O", "O", "O", "O", "Ga", "Ga", "Ga", "Ga", "O", "O", "O", "O", "O", "O", "O", "O", "Ga", "Ga", "Ga", "Ga", "O", "O", "Ga", "O", "Ga", "O", "Ga", "Ga", "O", "O", "O", "O", "O", "O", "O", "O", "Gd", "Gd", "Gd", "Gd", "O", "Gd", "Gd", "Si", "Si", "Si", "Si", "Si", "Si", "Si", "Si", "Gd", "Gd", "Gd", "Gd", "Gd", "Gd", "Gd", "Gd", "Si", "Si", "Si", "Si", "Si", "Si", "Si", "Si", "Gd", "Gd", "Gd", "Gd", "Gd", "Gd", "Gd", "Gd", "Si", "Si"], "cartesian_positions_angstrom": [[2.632, 7.611, -15.444], [0.403, 4.566, -15.392], [-1.822, 3.82, -14.723], [0.426, 6.938, -14.628], [-1.797, 11.256, -14.387], [-4.183, 8.04, -14.333], [0.521, 1.915, -13.818], [3.028, 4.881, -13.42], [-1.849, 8.654, -12.669], [-3.986, 5.556, -12.577], [-0.452, 5.238, -12.476], [1.832, 8.209, -12.432], [3.56, 6.841, -12.236], [1.345, 3.875, -12.156], [0.062, 9.58, -11.921], [-3.158, 10.256, -11.604], [-1.796, 3.874, -11.555], [-2.29, 6.602, -11.552], [-5.382, 6.075, -10.941], [0.266, 6.37, -10.729], [-7.462, 6.261, -10.387], [1.586, 3.396, -10.392], [0.1, 9.473, -10.065], [0.139, 2.322, -10.044], [-1.466, 8.502, -9.988], [-4.578, 8.411, -10.013], [-3.074, 9.384, -9.952], [1.637, 8.373, -9.921], [-1.377, 3.285, -9.871], [-1.435, 6.588, -9.724], [-4.59, 6.634, -9.333], [1.431, 6.576, -9.258], [1.691, 4.677, -9.038], [-1.449, 4.78, -8.838], [-4.386, 4.686, -8.847], [-2.974, 10.765, -8.791], [-2.971, 6.809, -8.306], [3.016, 6.718, -8.202], [-6.024, 6.709, -8.119], [-0.03, 6.755, -8.068], [3.073, 4.84, -7.466], [-3.023, 4.848, -7.411], [-1.541, 11.023, -7.359], [-0.043, 4.862, -7.331], [-0.022, 2.934, -7.266], [-2.993, 2.919, -7.217], [-1.495, 9.088, -7.195], [-4.532, 9.038, -7.237], [-6.079, 8.099, -6.842], [-1.494, 1.884, -6.825], [-3.006, 8.082, -6.825], [0.019, 8.137, -6.767], [-3.062, 11.36, -6.268], [-4.534, 5.202, -6.287], [1.528, 5.14, -6.325], [-1.554, 5.242, -6.265], [0.006, 7.603, -5.05], [-1.518, 1.476, -5.067], [-3.03, 7.608, -5.081], [-6.082, 7.642, -5.083], [-3.038, 10.878, -4.484], [-4.557, 4.751, -4.484], [1.519, 4.751, -4.484], [-1.519, 4.751, -4.484], [0.0, 3.757, -4.196], [-4.557, 9.885, -4.196], [-3.038, 3.757, -4.196], [-1.519, 9.885, -4.196], [0.0, 1.848, -3.866], [-4.557, 7.976, -3.866], [1.519, 7.976, -3.866], [-1.519, 7.976, -3.866], [-3.038, 12.213, -3.178], [-4.557, 6.085, -3.178], [1.519, 6.085, -3.178], [-1.519, 6.085, -3.178], [0.0, 8.141, -2.462], [-1.519, 2.013, -2.462], [-3.038, 8.141, -2.462], [-6.076, 8.141, -2.462], [0.0, 6.251, -1.775], [3.038, 6.251, -1.775], [-3.038, 6.251, -1.775], [-6.076, 6.251, -1.775], [0.0, 4.341, -1.445], [3.038, 4.341, -1.445], [-3.038, 4.341, -1.445], [-1.519, 10.469, -1.445], [0.0, 9.476, -1.156], [-1.519, 3.348, -1.156], [-3.038, 9.476, -1.156], [1.519, 3.348, -1.156], [0.0, 0.476, -0.616], [-4.557, 6.604, -0.616], [1.519, 6.604, -0.616], [-1.519, 6.604, -0.616], [0.0, 9.008, 0.616], [-1.519, 2.88, 0.616], [-3.038, 9.008, 0.616], [1.519, 2.88, 0.616], [0.0, 0.008, 1.156], [-4.557, 6.136, 1.156], [1.519, 6.136, 1.156], [-1.519, 6.136, 1.156], [0.0, 5.143, 1.445], [3.038, 5.143, 1.445], [-3.038, 5.143, 1.445], [-6.076, 5.143, 1.445], [0.0, 3.233, 1.775], [-4.557, 9.361, 1.775], [-3.038, 3.233, 1.775], [-1.519, 9.361, 1.775], [0.0, 1.343, 2.462], [-4.557, 7.471, 2.462], [1.519, 7.471, 2.462], [-1.519, 7.471, 2.462], [0.0, 9.527, 3.178], [-1.519, 3.399, 3.178], [-3.038, 9.527, 3.178], [1.519, 3.399, 3.178], [0.0, 7.636, 3.866], [-1.519, 1.509, 3.866], [-3.038, 7.636, 3.866], [-6.076, 7.636, 3.866], [0.0, 5.727, 4.196], [3.038, 5.727, 4.196], [-3.038, 5.727, 4.196], [-6.076, 5.727, 4.196], [-4.557, 4.734, 4.484], [-1.519, 4.734, 4.484], [-3.038, 10.861, 4.484], [1.519, 4.734, 4.484], [0.009, 1.895, 5.062], [-4.559, 7.995, 5.086], [1.52, 8.0, 5.052], [-1.525, 8.014, 5.053], [-4.58, 4.29, 6.274], [-1.513, 4.264, 6.289], [-3.034, 10.406, 6.289], [1.533, 4.233, 6.278], [1.514, 7.481, 6.783], [-1.53, 7.54, 6.796], [0.022, 1.469, 6.813], [-4.554, 7.563, 6.844], [-0.024, 6.532, 7.128], [3.08, 6.591, 7.173], [-3.042, 6.548, 7.193], [-6.084, 6.594, 7.277], [-3.06, 4.632, 7.362], [0.019, 4.64, 7.403], [3.057, 4.664, 7.402], [-1.517, 10.756, 7.417], [-3.099, 2.743, 8.072], [-1.496, 8.85, 8.161], [0.003, 2.747, 8.27], [-4.494, 8.861, 8.276], [1.617, 4.905, 8.755], [-4.602, 4.823, 8.843], [-3.01, 10.879, 8.86], [-1.462, 4.684, 8.868], [1.559, 3.097, 9.442], [-1.762, 2.857, 9.467], [0.0, 8.935, 9.493], [-2.904, 9.01, 9.652], [0.169, 7.036, 9.831], [-2.859, 7.059, 9.886], [0.04, 0.132, 9.878], [3.03, 7.183, 9.932], [-4.502, 6.248, 9.985], [-6.043, 7.377, 10.013], [-1.334, 6.048, 10.06], [1.582, 6.005, 10.409], [-3.138, 3.292, 10.737], [-1.371, 9.144, 10.853], [1.3, 4.03, 11.101], [-3.967, 8.846, 11.294], [-2.736, 11.811, 11.592], [-1.359, 5.749, 11.855], [-4.489, 6.052, 11.851], [1.831, 6.146, 12.309], [-4.571, 3.93, 12.333], [-6.299, 7.512, 12.394], [-2.727, 7.349, 12.479], [3.337, 4.504, 12.487], [-0.498, 2.56, 12.554], [0.0, 4.627, 13.075], [2.56, 7.726, 13.771], [-0.387, 7.838, 14.375], [-2.677, 4.547, 14.496], [-4.986, 8.844, 14.711], [-2.695, 11.942, 14.789], [2.705, 5.05, 15.49], [0.488, 1.954, 15.59], [-1.725, 6.347, 15.782], [0.517, 9.389, 15.944], [-2.389, 9.272, 15.977], [-4.645, 6.171, 15.986], [0.85, 6.696, 17.067], [-1.396, 3.629, 17.062], [2.101, 3.169, 17.729], [4.352, 6.232, 17.73], [-2.288, 6.766, 18.717], [-0.015, 9.832, 18.771], [-2.907, 9.703, 18.951], [-5.181, 6.633, 18.942], [0.16, 4.816, 19.291], [2.424, 7.872, 19.3], [0.231, 7.167, 20.116], [-2.034, 4.109, 20.107], [-4.307, 8.391, 20.485], [-2.028, 11.463, 20.495], [2.669, 5.214, 20.704], [0.396, 2.151, 20.662], [-1.72, 8.792, 21.712], [-3.964, 5.724, 21.722], [-0.485, 5.308, 22.349], [1.778, 8.366, 22.349], [-4.85, 8.865, 23.422], [-2.581, 11.946, 23.405], [2.099, 5.686, 23.638], [-0.156, 2.621, 23.487]]}, "structure_relaxed_in_r2scan": {"lattice_angstrom": [[4.557, 6.128, 0.0], [-7.596, 6.128, 0.0], [-2.818, 2.407, 39.641]], "species": ["Si", "Si", "Si", "Si", "Si", "Si", "Gd", "Gd", "Gd", "Gd", "Gd", "Gd", "O", "O", "O", "O", "O", "O", "O", "O", "Gd", "Ga", "Ga", "O", "O", "O", "Ga", "O", "Ga", "Ga", "Ga", "Ga", "O", "O", "O", "O", "O", "O", "O", "O", "Ga", "Ga", "Ga", "Ga", "O", "O", "O", "O", "Ga", "Ga", "Ga", "Ga", "O", "O", "O", "O", "O", "O", "O", "O", "Ga", "Ga", "Ga", "Ga", "O", "O", "O", "O", "Ga", "Ga", "Ga", "Ga", "O", "O", "O", "O", "O", "O", "O", "O", "Ga", "Ga", "Ga", "Ga", "O", "O", "O", "O", "Ga", "Ga", "Ga", "Ga", "O", "O", "O", "O", "O", "O", "O", "O", "Ga", "Ga", "Ga", "Ga", "O", "O", "O", "O", "Ga", "Ga", "Ga", "Ga", "O", "O", "O", "O", "O", "O", "O", "O", "Ga", "Ga", "Ga", "Ga", "O", "O", "O", "O", "Ga", "Ga", "Ga", "Ga", "O", "O", "O", "O", "O", "O", "O", "O", "Ga", "Ga", "Ga", "Ga", "O", "O", "O", "O", "Ga", "Ga", "Ga", "Ga", "O", "O", "O", "O", "O", "O", "O", "O", "Ga", "Ga", "Ga", "Ga", "O", "O", "Ga", "O", "Ga", "O", "Ga", "Ga", "O", "O", "O", "O", "O", "O", "O", "O", "Gd", "Gd", "Gd", "Gd", "O", "Gd", "Gd", "Si", "Si", "Si", "Si", "Si", "Si", "Si", "Si", "Gd", "Gd", "Gd", "Gd", "Gd", "Gd", "Gd", "Gd", "Si", "Si", "Si", "Si", "Si", "Si", "Si", "Si", "Gd", "Gd", "Gd", "Gd", "Gd", "Gd", "Gd", "Gd", "Si", "Si"], "cartesian_positions_angstrom": [[2.714, 7.593, -15.584], [0.482, 4.545, -15.534], [-1.728, 3.789, -14.8], [0.538, 6.89, -14.714], [-1.766, 11.231, -14.51], [-4.131, 8.039, -14.486], [0.576, 1.901, -13.843], [3.017, 4.93, -13.56], [-1.886, 8.704, -12.745], [-3.95, 5.544, -12.581], [-0.413, 5.219, -12.554], [1.904, 8.281, -12.58], [3.618, 6.879, -12.295], [1.367, 3.868, -12.173], [0.026, 9.565, -11.928], [-3.168, 10.265, -11.585], [-1.964, 4.063, -11.514], [-2.344, 6.726, -11.547], [-5.394, 6.11, -10.955], [0.189, 6.266, -10.665], [-7.501, 6.278, -10.401], [1.589, 3.424, -10.396], [0.112, 9.441, -10.091], [0.097, 2.391, -10.09], [-1.45, 8.499, -9.873], [-4.594, 8.438, -9.947], [-3.057, 9.373, -9.966], [1.643, 8.333, -9.967], [-1.431, 3.334, -9.921], [-1.48, 6.579, -9.778], [-4.608, 6.639, -9.342], [1.401, 6.57, -9.257], [1.677, 4.672, -8.989], [-1.475, 4.773, -8.798], [-4.409, 4.669, -8.856], [-2.982, 10.738, -8.76], [-3.002, 6.792, -8.272], [3.005, 6.714, -8.19], [-6.029, 6.709, -8.106], [-0.009, 6.746, -8.015], [3.07, 4.842, -7.469], [-3.026, 4.858, -7.428], [-1.551, 11.013, -7.372], [-0.043, 4.869, -7.339], [-0.015, 2.938, -7.2], [-2.998, 2.928, -7.176], [-1.504, 9.092, -7.1], [-4.536, 9.048, -7.151], [-6.078, 8.09, -6.837], [-1.497, 1.883, -6.836], [-3.013, 8.069, -6.822], [0.018, 8.13, -6.762], [-3.061, 11.374, -6.248], [-4.539, 5.202, -6.276], [1.528, 5.149, -6.296], [-1.556, 5.241, -6.246], [0.007, 7.618, -5.018], [-1.52, 1.498, -5.044], [-3.033, 7.618, -5.045], [-6.081, 7.644, -5.051], [-3.038, 10.878, -4.484], [-4.557, 4.751, -4.484], [1.519, 4.751, -4.484], [-1.519, 4.751, -4.484], [0.0, 3.757, -4.196], [-4.557, 9.885, -4.196], [-3.038, 3.757, -4.196], [-1.519, 9.885, -4.196], [0.0, 1.848, -3.866], [-4.557, 7.976, -3.866], [1.519, 7.976, -3.866], [-1.519, 7.976, -3.866], [-3.038, 12.213, -3.178], [-4.557, 6.085, -3.178], [1.519, 6.085, -3.178], [-1.519, 6.085, -3.178], [0.0, 8.141, -2.462], [-1.519, 2.013, -2.462], [-3.038, 8.141, -2.462], [-6.076, 8.141, -2.462], [0.0, 6.251, -1.775], [3.038, 6.251, -1.775], [-3.038, 6.251, -1.775], [-6.076, 6.251, -1.775], [0.0, 4.341, -1.445], [3.038, 4.341, -1.445], [-3.038, 4.341, -1.445], [-1.519, 10.469, -1.445], [0.0, 9.476, -1.156], [-1.519, 3.348, -1.156], [-3.038, 9.476, -1.156], [1.519, 3.348, -1.156], [0.0, 0.476, -0.616], [-4.557, 6.604, -0.616], [1.519, 6.604, -0.616], [-1.519, 6.604, -0.616], [0.0, 9.008, 0.616], [-1.519, 2.88, 0.616], [-3.038, 9.008, 0.616], [1.519, 2.88, 0.616], [0.0, 0.008, 1.156], [-4.557, 6.136, 1.156], [1.519, 6.136, 1.156], [-1.519, 6.136, 1.156], [0.0, 5.143, 1.445], [3.038, 5.143, 1.445], [-3.038, 5.143, 1.445], [-6.076, 5.143, 1.445], [0.0, 3.233, 1.775], [-4.557, 9.361, 1.775], [-3.038, 3.233, 1.775], [-1.519, 9.361, 1.775], [0.0, 1.343, 2.462], [-4.557, 7.471, 2.462], [1.519, 7.471, 2.462], [-1.519, 7.471, 2.462], [0.0, 9.527, 3.178], [-1.519, 3.399, 3.178], [-3.038, 9.527, 3.178], [1.519, 3.399, 3.178], [0.0, 7.636, 3.866], [-1.519, 1.509, 3.866], [-3.038, 7.636, 3.866], [-6.076, 7.636, 3.866], [0.0, 5.727, 4.196], [3.038, 5.727, 4.196], [-3.038, 5.727, 4.196], [-6.076, 5.727, 4.196], [-4.557, 4.734, 4.484], [-1.519, 4.734, 4.484], [-3.038, 10.861, 4.484], [1.519, 4.734, 4.484], [0.009, 1.874, 5.033], [-4.555, 7.977, 5.051], [1.519, 7.981, 5.033], [-1.522, 7.996, 5.029], [-4.562, 4.272, 6.256], [-1.506, 4.25, 6.267], [-3.02, 10.384, 6.261], [1.543, 4.209, 6.241], [1.525, 7.473, 6.794], [-1.519, 7.52, 6.793], [0.028, 1.467, 6.814], [-4.548, 7.552, 6.834], [-0.013, 6.503, 7.057], [3.091, 6.562, 7.091], [-3.036, 6.525, 7.116], [-6.075, 6.568, 7.194], [-3.045, 4.608, 7.386], [0.036, 4.611, 7.412], [3.066, 4.638, 7.395], [-1.501, 10.736, 7.416], [-3.082, 2.721, 8.073], [-1.475, 8.837, 8.133], [0.024, 2.741, 8.238], [-4.492, 8.853, 8.225], [1.623, 4.883, 8.7], [-4.594, 4.822, 8.821], [-2.993, 10.871, 8.811], [-1.486, 4.664, 8.837], [1.582, 3.088, 9.462], [-1.761, 2.841, 9.529], [0.004, 8.892, 9.506], [-2.899, 9.005, 9.636], [0.162, 6.996, 9.765], [-2.866, 7.051, 9.816], [0.051, 0.102, 9.881], [3.034, 7.14, 9.885], [-4.511, 6.256, 9.978], [-6.052, 7.361, 9.971], [-1.353, 6.029, 10.039], [1.564, 5.993, 10.417], [-3.165, 3.261, 10.735], [-1.373, 9.075, 10.84], [1.272, 4.093, 11.045], [-4.011, 8.884, 11.18], [-2.652, 11.708, 11.538], [-1.352, 5.754, 11.814], [-4.46, 6.051, 11.818], [1.827, 6.187, 12.291], [-4.616, 3.945, 12.393], [-6.345, 7.477, 12.458], [-2.71, 7.389, 12.445], [3.322, 4.524, 12.509], [-0.542, 2.572, 12.474], [0.004, 4.63, 13.139], [2.534, 7.747, 13.811], [-0.422, 7.801, 14.439], [-2.661, 4.594, 14.543], [-5.029, 8.869, 14.699], [-2.764, 12.004, 14.786], [2.638, 5.082, 15.527], [0.425, 2.023, 15.641], [-1.809, 6.411, 15.896], [0.482, 9.428, 15.95], [-2.433, 9.3, 16.021], [-4.687, 6.216, 16.065], [0.825, 6.728, 17.12], [-1.428, 3.68, 17.123], [2.069, 3.203, 17.782], [4.308, 6.262, 17.779], [-2.318, 6.797, 18.817], [-0.038, 9.866, 18.843], [-2.942, 9.745, 19.04], [-5.23, 6.68, 19.045], [0.116, 4.859, 19.384], [2.362, 7.928, 19.39], [0.208, 7.197, 20.229], [-2.052, 4.133, 20.22], [-4.329, 8.431, 20.578], [-2.04, 11.487, 20.586], [2.637, 5.26, 20.81], [0.35, 2.191, 20.767], [-1.746, 8.831, 21.856], [-3.992, 5.788, 21.854], [-0.515, 5.321, 22.484], [1.753, 8.389, 22.481], [-4.862, 8.916, 23.55], [-2.592, 11.969, 23.531], [2.091, 5.712, 23.778], [-0.165, 2.63, 23.63]]}}, {"contact_face": "(101)", "contact_strains_percent": [0.9, -3.0], "area_angstrom2": 74.5, "formula": "Ga64Gd29O105Si24", "electron_barrier_eV": -0.36, "hole_barrier_eV": 4.55, "interface_energy_J_per_m2": -2.5, "rough_electron_barriers_at_the_semiconductors_upper_and_lower_faces_from_the_field_in_its_middle_eV": [-0.18, -0.54], "k_mesh": [4, 4, 1], "largest_force_eV_per_angstrom": 0.637, "relaxation_settled": false, "thickest_mixed_layer_angstrom": 1.2, "contact_atoms": 53, "contact_atoms_over_3.6_angstrom_from_the_semiconductors": 32, "structure_from_the_learned_potential": {"lattice_angstrom": [[4.557, 6.128, 0.0], [-7.596, 6.128, 0.0], [-1.833, 2.223, 39.464]], "species": ["Si", "Si", "Si", "Si", "Si", "Si", "Gd", "Gd", "O", "Gd", "Gd", "Gd", "Gd", "O", "O", "Gd", "O", "O", "O", "O", "O", "O", "Ga", "Ga", "O", "Ga", "Ga", "O", "O", "O", "Ga", "Ga", "Ga", "Ga", "O", "O", "O", "O", "O", "O", "O", "O", "Ga", "Ga", "Ga", "Ga", "O", "O", "O", "O", "Ga", "Ga", "Ga", "Ga", "O", "O", "O", "O", "O", "O", "O", "O", "Ga", "Ga", "Ga", "Ga", "O", "O", "O", "O", "Ga", "Ga", "Ga", "Ga", "O", "O", "O", "O", "O", "O", "O", "O", "Ga", "Ga", "Ga", "Ga", "O", "O", "O", "O", "Ga", "Ga", "Ga", "Ga", "O", "O", "O", "O", "O", "O", "O", "O", "Ga", "Ga", "Ga", "Ga", "O", "O", "O", "O", "Ga", "Ga", "Ga", "Ga", "O", "O", "O", "O", "O", "O", "O", "O", "Ga", "Ga", "Ga", "Ga", "O", "O", "O", "O", "Ga", "Ga", "Ga", "Ga", "O", "O", "O", "O", "O", "O", "O", "O", "Ga", "Ga", "Ga", "Ga", "O", "O", "O", "O", "Ga", "Ga", "Ga", "Ga", "O", "O", "O", "O", "O", "O", "O", "O", "Ga", "Ga", "Ga", "Ga", "O", "Ga", "O", "O", "O", "Ga", "Ga", "Ga", "O", "O", "O", "O", "O", "O", "O", "O", "Gd", "Gd", "Gd", "Gd", "Gd", "Gd", "Si", "Si", "Si", "Si", "Si", "Si", "Si", "Si", "Gd", "Gd", "Gd", "Gd", "Gd", "Gd", "Gd", "Gd", "Si", "Si", "Si", "Si", "Si", "Si", "Si", "Si", "Gd", "Gd", "Gd", "Gd", "Gd", "Gd", "Gd", "Gd", "Si", "Si"], "cartesian_positions_angstrom": [[1.097, 5.628, -15.844], [-1.246, 2.542, -15.709], [0.933, 3.314, -14.944], [3.251, 6.328, -14.796], [-2.264, 8.141, -14.716], [-4.301, 5.335, -14.646], [-1.388, 5.145, -14.342], [0.701, 8.345, -14.272], [0.002, 6.515, -13.128], [-2.085, 10.791, -13.063], [1.656, 5.295, -12.6], [-0.435, 2.006, -12.556], [-4.749, 7.724, -12.458], [-1.599, 3.825, -12.145], [-0.457, 9.422, -12.123], [-1.534, 7.426, -11.918], [-3.296, 9.392, -11.876], [1.396, 3.269, -11.832], [-6.578, 6.461, -11.506], [-3.427, 6.516, -11.028], [2.792, 6.293, -10.929], [-0.177, 6.269, -10.528], [-1.753, 3.58, -10.327], [-0.125, 9.518, -10.3], [-0.32, 2.336, -10.069], [-3.236, 9.386, -10.042], [1.269, 3.259, -9.962], [1.392, 8.565, -9.969], [-4.778, 8.397, -9.829], [-1.636, 8.433, -9.826], [-0.175, 0.396, -9.796], [1.442, 6.657, -9.551], [-4.492, 6.562, -9.448], [-1.43, 6.596, -9.14], [-4.683, 4.716, -9.016], [-3.116, 10.862, -8.987], [1.43, 4.693, -8.845], [-1.67, 4.704, -8.855], [-6.135, 6.73, -8.283], [2.98, 6.73, -8.226], [-3.064, 6.756, -8.097], [0.039, 6.753, -7.971], [-6.112, 4.882, -7.478], [3.014, 4.886, -7.437], [-3.029, 4.807, -7.368], [0.043, 4.818, -7.339], [0.006, 2.896, -7.266], [-1.541, 9.085, -7.211], [-4.579, 9.071, -7.221], [-3.038, 2.928, -7.184], [-1.519, 1.917, -6.856], [-6.084, 8.028, -6.853], [-3.064, 8.147, -6.758], [-0.009, 8.159, -6.736], [-3.049, 11.324, -6.322], [-4.579, 5.166, -6.331], [1.545, 5.2, -6.265], [-1.505, 5.174, -6.286], [-0.009, 7.611, -5.031], [-1.516, 1.497, -5.087], [-3.041, 7.591, -5.056], [-6.073, 7.601, -5.09], [-3.038, 10.878, -4.484], [-4.557, 4.751, -4.484], [1.519, 4.751, -4.484], [-1.519, 4.751, -4.484], [0.0, 3.757, -4.196], [-4.557, 9.885, -4.196], [-3.038, 3.757, -4.196], [-1.519, 9.885, -4.196], [0.0, 1.848, -3.866], [-4.557, 7.976, -3.866], [1.519, 7.976, -3.866], [-1.519, 7.976, -3.866], [-3.038, 12.213, -3.178], [-4.557, 6.085, -3.178], [1.519, 6.085, -3.178], [-1.519, 6.085, -3.178], [0.0, 8.141, -2.462], [-1.519, 2.013, -2.462], [-3.038, 8.141, -2.462], [-6.076, 8.141, -2.462], [0.0, 6.251, -1.775], [3.038, 6.251, -1.775], [-3.038, 6.251, -1.775], [-6.076, 6.251, -1.775], [0.0, 4.341, -1.445], [3.038, 4.341, -1.445], [-3.038, 4.341, -1.445], [-1.519, 10.469, -1.445], [0.0, 9.476, -1.156], [-1.519, 3.348, -1.156], [-3.038, 9.476, -1.156], [1.519, 3.348, -1.156], [0.0, 0.476, -0.616], [-4.557, 6.604, -0.616], [1.519, 6.604, -0.616], [-1.519, 6.604, -0.616], [0.0, 9.008, 0.616], [-1.519, 2.88, 0.616], [-3.038, 9.008, 0.616], [1.519, 2.88, 0.616], [0.0, 0.008, 1.156], [-4.557, 6.136, 1.156], [1.519, 6.136, 1.156], [-1.519, 6.136, 1.156], [0.0, 5.143, 1.445], [3.038, 5.143, 1.445], [-3.038, 5.143, 1.445], [-6.076, 5.143, 1.445], [0.0, 3.233, 1.775], [-4.557, 9.361, 1.775], [-3.038, 3.233, 1.775], [-1.519, 9.361, 1.775], [0.0, 1.343, 2.462], [-4.557, 7.471, 2.462], [1.519, 7.471, 2.462], [-1.519, 7.471, 2.462], [0.0, 9.527, 3.178], [-1.519, 3.399, 3.178], [-3.038, 9.527, 3.178], [1.519, 3.399, 3.178], [0.0, 7.636, 3.866], [-1.519, 1.509, 3.866], [-3.038, 7.636, 3.866], [-6.076, 7.636, 3.866], [0.0, 5.727, 4.196], [3.038, 5.727, 4.196], [-3.038, 5.727, 4.196], [-6.076, 5.727, 4.196], [-4.557, 4.734, 4.484], [-1.519, 4.734, 4.484], [-3.038, 10.861, 4.484], [1.519, 4.734, 4.484], [-0.003, 1.87, 5.062], [-4.556, 7.996, 5.082], [1.517, 8.011, 5.066], [-1.515, 8.002, 5.073], [-4.551, 4.283, 6.303], [-1.533, 4.27, 6.278], [-3.045, 10.405, 6.288], [1.534, 4.256, 6.275], [1.513, 7.554, 6.806], [-0.004, 1.391, 6.804], [-1.505, 7.543, 6.821], [-4.557, 7.53, 6.833], [-6.078, 6.535, 7.188], [-3.028, 6.561, 7.223], [0.009, 6.544, 7.228], [3.021, 6.544, 7.205], [0.005, 4.597, 7.358], [-3.04, 4.63, 7.41], [-1.522, 10.751, 7.395], [3.035, 4.619, 7.396], [-1.51, 8.904, 8.162], [0.01, 2.741, 8.124], [-3.039, 2.732, 8.202], [-4.548, 8.88, 8.213], [-1.539, 4.769, 8.824], [1.46, 4.786, 8.85], [-4.54, 4.809, 8.961], [-3.045, 10.892, 8.882], [-1.512, 2.932, 9.476], [-0.021, 9.172, 9.66], [1.524, 2.914, 9.566], [1.472, 6.317, 9.827], [-0.103, 7.292, 9.905], [-2.99, 9.02, 9.485], [-6.018, 7.169, 9.855], [3.112, 7.142, 9.869], [-3.038, 7.171, 9.944], [-1.54, 6.138, 10.012], [-4.543, 6.183, 10.218], [-7.486, 6.125, 10.083], [-0.088, 3.008, 10.775], [-1.667, 9.29, 10.928], [-4.796, 9.539, 11.04], [-3.028, 3.081, 10.974], [-1.132, 5.546, 11.72], [1.452, 6.242, 11.681], [-4.508, 5.802, 11.982], [-2.934, 12.06, 11.944], [-1.43, 1.412, 12.252], [0.843, 4.259, 12.291], [-0.336, 7.583, 12.503], [-2.85, 4.618, 12.734], [-3.174, 9.909, 12.565], [-5.744, 6.786, 13.574], [-2.774, 7.303, 14.217], [-0.699, 10.019, 14.285], [-0.51, 2.919, 14.487], [1.718, 6.001, 14.612], [1.789, 3.596, 15.072], [-0.626, 0.567, 15.22], [-1.427, 8.403, 15.813], [-3.768, 5.426, 15.561], [-0.831, 5.552, 15.811], [-3.099, 2.496, 15.78], [-4.068, 8.094, 16.861], [-6.369, 5.025, 16.839], [2.334, 5.472, 17.482], [0.069, 2.404, 17.443], [-0.883, 8.004, 18.584], [-3.175, 4.943, 18.506], [-0.271, 5.059, 18.709], [-2.534, 2.007, 18.722], [-3.334, 9.971, 19.077], [-5.622, 6.892, 19.061], [-3.424, 7.589, 19.876], [-5.692, 4.544, 19.881], [1.132, 6.376, 20.258], [-1.147, 3.314, 20.258], [1.736, 3.434, 20.413], [-0.534, 0.375, 20.474], [-1.485, 5.968, 21.523], [-3.726, 2.924, 21.517], [-2.68, 9.46, 22.095], [-4.968, 6.384, 22.094], [1.67, 5.907, 23.2], [-0.609, 2.866, 23.244], [-5.308, 9.071, 23.186], [-7.56, 6.043, 23.424]]}, "structure_relaxed_in_r2scan": {"lattice_angstrom": [[4.557, 6.128, 0.0], [-7.596, 6.128, 0.0], [-1.836, 2.179, 39.707]], "species": ["Si", "Si", "Si", "Si", "Si", "Si", "Gd", "Gd", "O", "Gd", "Gd", "Gd", "Gd", "O", "O", "Gd", "O", "O", "O", "O", "O", "O", "Ga", "Ga", "O", "Ga", "Ga", "O", "O", "O", "Ga", "Ga", "Ga", "Ga", "O", "O", "O", "O", "O", "O", "O", "O", "Ga", "Ga", "Ga", "Ga", "O", "O", "O", "O", "Ga", "Ga", "Ga", "Ga", "O", "O", "O", "O", "O", "O", "O", "O", "Ga", "Ga", "Ga", "Ga", "O", "O", "O", "O", "Ga", "Ga", "Ga", "Ga", "O", "O", "O", "O", "O", "O", "O", "O", "Ga", "Ga", "Ga", "Ga", "O", "O", "O", "O", "Ga", "Ga", "Ga", "Ga", "O", "O", "O", "O", "O", "O", "O", "O", "Ga", "Ga", "Ga", "Ga", "O", "O", "O", "O", "Ga", "Ga", "Ga", "Ga", "O", "O", "O", "O", "O", "O", "O", "O", "Ga", "Ga", "Ga", "Ga", "O", "O", "O", "O", "Ga", "Ga", "Ga", "Ga", "O", "O", "O", "O", "O", "O", "O", "O", "Ga", "Ga", "Ga", "Ga", "O", "O", "O", "O", "Ga", "Ga", "Ga", "Ga", "O", "O", "O", "O", "O", "O", "O", "O", "Ga", "Ga", "Ga", "Ga", "O", "Ga", "O", "O", "O", "Ga", "Ga", "Ga", "O", "O", "O", "O", "O", "O", "O", "O", "Gd", "Gd", "Gd", "Gd", "Gd", "Gd", "Si", "Si", "Si", "Si", "Si", "Si", "Si", "Si", "Gd", "Gd", "Gd", "Gd", "Gd", "Gd", "Gd", "Gd", "Si", "Si", "Si", "Si", "Si", "Si", "Si", "Si", "Gd", "Gd", "Gd", "Gd", "Gd", "Gd", "Gd", "Gd", "Si", "Si"], "cartesian_positions_angstrom": [[1.108, 5.65, -15.94], [-1.253, 2.584, -15.817], [0.921, 3.34, -14.993], [3.236, 6.378, -14.865], [-2.237, 8.173, -14.789], [-4.301, 5.351, -14.736], [-1.389, 5.17, -14.369], [0.702, 8.43, -14.238], [0.045, 6.537, -13.143], [-2.097, 10.794, -13.141], [1.689, 5.275, -12.652], [-0.417, 2.046, -12.62], [-4.729, 7.694, -12.504], [-1.621, 3.858, -12.175], [-0.446, 9.425, -12.131], [-1.54, 7.415, -11.938], [-3.262, 9.369, -11.864], [1.419, 3.248, -11.827], [-6.582, 6.442, -11.52], [-3.42, 6.483, -10.993], [2.794, 6.267, -10.927], [-0.16, 6.266, -10.528], [-1.742, 3.573, -10.346], [-0.118, 9.526, -10.309], [-0.313, 2.325, -10.079], [-3.221, 9.373, -10.038], [1.281, 3.242, -9.968], [1.4, 8.558, -9.997], [-4.765, 8.388, -9.818], [-1.618, 8.432, -9.807], [-0.163, 0.37, -9.864], [1.456, 6.653, -9.564], [-4.492, 6.553, -9.432], [-1.425, 6.587, -9.154], [-4.664, 4.7, -8.986], [-3.116, 10.858, -8.977], [1.426, 4.678, -8.835], [-1.658, 4.691, -8.852], [-6.115, 6.721, -8.255], [2.964, 6.729, -8.221], [-3.055, 6.746, -8.085], [0.027, 6.745, -7.962], [-6.114, 4.884, -7.475], [3.011, 4.893, -7.449], [-3.033, 4.798, -7.379], [0.038, 4.814, -7.348], [0.002, 2.893, -7.218], [-1.546, 9.093, -7.152], [-4.58, 9.08, -7.172], [-3.039, 2.921, -7.142], [-1.52, 1.9, -6.859], [-6.08, 8.021, -6.848], [-3.066, 8.13, -6.763], [-0.016, 8.146, -6.74], [-3.055, 11.331, -6.305], [-4.576, 5.169, -6.31], [1.537, 5.2, -6.255], [-1.512, 5.172, -6.273], [-0.008, 7.619, -5.009], [-1.52, 1.505, -5.06], [-3.039, 7.607, -5.028], [-6.072, 7.62, -5.056], [-3.038, 10.878, -4.484], [-4.557, 4.751, -4.484], [1.519, 4.751, -4.484], [-1.519, 4.751, -4.484], [0.0, 3.757, -4.196], [-4.557, 9.885, -4.196], [-3.038, 3.757, -4.196], [-1.519, 9.885, -4.196], [0.0, 1.848, -3.866], [-4.557, 7.976, -3.866], [1.519, 7.976, -3.866], [-1.519, 7.976, -3.866], [-3.038, 12.213, -3.178], [-4.557, 6.085, -3.178], [1.519, 6.085, -3.178], [-1.519, 6.085, -3.178], [0.0, 8.141, -2.462], [-1.519, 2.013, -2.462], [-3.038, 8.141, -2.462], [-6.076, 8.141, -2.462], [0.0, 6.251, -1.775], [3.038, 6.251, -1.775], [-3.038, 6.251, -1.775], [-6.076, 6.251, -1.775], [0.0, 4.341, -1.445], [3.038, 4.341, -1.445], [-3.038, 4.341, -1.445], [-1.519, 10.469, -1.445], [0.0, 9.476, -1.156], [-1.519, 3.348, -1.156], [-3.038, 9.476, -1.156], [1.519, 3.348, -1.156], [0.0, 0.476, -0.616], [-4.557, 6.604, -0.616], [1.519, 6.604, -0.616], [-1.519, 6.604, -0.616], [0.0, 9.008, 0.616], [-1.519, 2.88, 0.616], [-3.038, 9.008, 0.616], [1.519, 2.88, 0.616], [0.0, 0.008, 1.156], [-4.557, 6.136, 1.156], [1.519, 6.136, 1.156], [-1.519, 6.136, 1.156], [0.0, 5.143, 1.445], [3.038, 5.143, 1.445], [-3.038, 5.143, 1.445], [-6.076, 5.143, 1.445], [0.0, 3.233, 1.775], [-4.557, 9.361, 1.775], [-3.038, 3.233, 1.775], [-1.519, 9.361, 1.775], [0.0, 1.343, 2.462], [-4.557, 7.471, 2.462], [1.519, 7.471, 2.462], [-1.519, 7.471, 2.462], [0.0, 9.527, 3.178], [-1.519, 3.399, 3.178], [-3.038, 9.527, 3.178], [1.519, 3.399, 3.178], [0.0, 7.636, 3.866], [-1.519, 1.509, 3.866], [-3.038, 7.636, 3.866], [-6.076, 7.636, 3.866], [0.0, 5.727, 4.196], [3.038, 5.727, 4.196], [-3.038, 5.727, 4.196], [-6.076, 5.727, 4.196], [-4.557, 4.734, 4.484], [-1.519, 4.734, 4.484], [-3.038, 10.861, 4.484], [1.519, 4.734, 4.484], [-0.005, 1.838, 5.046], [-4.558, 7.972, 5.05], [1.519, 7.99, 5.033], [-1.517, 7.991, 5.032], [-4.546, 4.282, 6.269], [-1.526, 4.248, 6.252], [-3.05, 10.406, 6.273], [1.525, 4.246, 6.251], [1.513, 7.534, 6.795], [-0.009, 1.362, 6.816], [-1.512, 7.568, 6.815], [-4.559, 7.528, 6.834], [-6.078, 6.506, 7.135], [-3.022, 6.547, 7.146], [-0.004, 6.526, 7.127], [3.014, 6.507, 7.167], [0.002, 4.586, 7.355], [-3.038, 4.624, 7.389], [-1.526, 10.72, 7.402], [3.033, 4.572, 7.408], [-1.491, 8.91, 8.101], [-0.006, 2.727, 8.11], [-3.021, 2.72, 8.158], [-4.585, 8.872, 8.16], [-1.537, 4.759, 8.79], [1.442, 4.78, 8.818], [-4.506, 4.81, 8.884], [-3.036, 10.859, 8.922], [-1.529, 2.927, 9.494], [-0.056, 9.139, 9.538], [1.511, 2.867, 9.517], [1.505, 6.299, 9.81], [-0.062, 7.249, 9.783], [-3.11, 9.098, 9.794], [-6.045, 7.125, 9.825], [3.139, 7.117, 9.853], [-3.035, 7.191, 9.878], [-1.534, 6.16, 9.946], [-4.534, 6.18, 10.145], [-7.487, 6.068, 10.168], [-0.082, 2.984, 10.784], [-1.494, 9.211, 10.836], [-4.751, 9.472, 10.868], [-2.994, 3.076, 10.927], [-1.136, 5.58, 11.654], [1.417, 6.286, 11.657], [-4.491, 5.803, 11.897], [-2.92, 12.089, 12.018], [-1.445, 1.43, 12.251], [0.887, 4.288, 12.266], [-0.448, 7.746, 12.348], [-2.84, 4.656, 12.726], [-3.378, 10.194, 13.573], [-5.705, 6.824, 13.5], [-2.785, 7.287, 14.247], [-0.636, 10.093, 14.329], [-0.511, 2.931, 14.522], [1.791, 5.937, 14.637], [1.735, 3.553, 15.232], [-0.56, 0.534, 15.3], [-1.44, 8.461, 15.831], [-3.727, 5.438, 15.652], [-0.793, 5.584, 15.862], [-3.096, 2.485, 15.849], [-4.066, 8.091, 16.928], [-6.333, 5.043, 16.942], [2.361, 5.478, 17.536], [0.063, 2.417, 17.52], [-0.885, 8.015, 18.661], [-3.168, 4.959, 18.581], [-0.253, 5.064, 18.801], [-2.528, 2.006, 18.803], [-3.288, 9.944, 19.184], [-5.589, 6.894, 19.172], [-3.416, 7.602, 19.998], [-5.676, 4.539, 20.013], [1.133, 6.38, 20.33], [-1.136, 3.31, 20.336], [1.762, 3.433, 20.512], [-0.521, 0.361, 20.585], [-1.469, 5.952, 21.663], [-3.718, 2.913, 21.639], [-2.664, 9.482, 22.249], [-4.976, 6.396, 22.233], [1.671, 5.91, 23.32], [-0.615, 2.853, 23.351], [-5.328, 9.1, 23.338], [-7.579, 6.068, 23.544]]}}], "notes_on_the_results": {"notes": ["in cells 1 and 2 one or more of the contact's atoms have at least four O neighbours, as in their oxide, which the mixed layer's thickness can miss; the barrier is that of this reacted interface", "in cells 1 and 2 the two interfaces together hold much more O than the semiconductor's formula gives, as the search could add and remove atoms; a real contact with less O to draw on could have another barrier", "the relaxation of cell 2 stopped before it had settled, so those values aren't a fully relaxed interface's", "at electron barriers under 0.31 eV the Fermi level is inside r²SCAN's own conduction band, whose electrons may hold the barrier up", "in 1 of its 2 cells the two crystals have mixed, so the interface isn't abrupt: the barrier there is that of the mixed layer found, and not of the contact's own crystal and face, and the interface energy includes the heat of that reaction, as far as this thin cell and short search let it go", "the search could add or remove atoms at the chemical potentials given, as if from a reservoir, and the interface energy includes what that gained; had the two crystals been their only source, with pure elements left over, the same cells would give −0.53 J/m², or less if those elements reacted in turn", "the valence edge is the highest level on the k-mesh, without spin–orbit coupling, so the gap and the hole barrier may be a little over this method's converged values"]}, "run_times": ["structure search with the learned potential PET-MAD, 3 runs (212 to 222 atoms): 835 to 903 s each on 16 vCPUs (AMD EPYC, Intel Xeon).", "r²SCAN relaxation in our DFT code, 2 runs (221 to 222 atoms): 3,020 to 4,377 s each on 16 vCPUs (Intel Xeon).", "r²SCAN single point in our DFT code, 2 runs (221 to 222 atoms): 427 to 625 s each on 60 vCPUs (AMD EPYC, Intel Xeon)."]}